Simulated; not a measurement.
{"formula": "Ba4IrO6", "space_group": "R-3c", "property": "phonon spectrum", "method": {"name": "harmonic phonons by finite displacements in r²SCAN", "program": "The DFT code for the forces and phonopy 4.13 for the interpolation, with our own scripts for the force constants and sums", "known_error": "In our tests of r²SCAN on magnetic insulators, mostly with a U, the highest optical frequency at Γ, without any longitudinal shift, was typically 1% from the measured one and at worst 35% (17 crystals), and the entropy, which lacks the spins' part, up to 22% too low (4)."}, "notes": ["The force constants are from frozen waves at 6 distinct wavevectors, on a superlattice that is at least 14 Å across.", "Its magnetic state has less symmetry than its space group, as has any distortion that comes with it, which can split modes, and where it makes two kinds of one named point, the softer is listed.", "The LO–TO splitting is from Born charges and ε∞ found by perturbation theory with PBEsol+U, on the crystal as relaxed in PBEsol+U, with a U of 2.5 eV on Ir, so the longitudinal modes and the highest frequency are less sure than the rest.", "The sums over the modes are given whether or not the crystal survives to each temperature, and leave out anharmonicity, thermal expansion and the spins' part.", "An instability between the calculated wavevectors could be missed, as could a weak one to a uniform strain.", "The Debye temperature is that of a Debye spectrum with the same mean frequency, and can lie far from the usual one, which rests on the sound waves.", "The dispersion's lines are in the reciprocal axes of the conventional cell, and run from Γ up to the wave that doubles the primitive cell. A point with * is interpolated, which is least sure for the lowest branches, and can make a real mode imaginary. At ζ = 0 the longitudinal modes have their shift for that direction. The moments make some equivalent directions unlike. Each line is only one of those, and its indices don't say which.", "Wavevectors q are in the reciprocal axes of the conventional cell.", "The values leave out spin–orbit coupling.", "The remaining notes are on the crystal's structure and ground state.", "The magnetic orders were compared without spin–orbit coupling, which is strong on Ir, and can change which is lowest.", "r²SCAN can choose the wrong magnetic order, or give one to a crystal that really has none."], "caution": "The crystal's structure or ground state is in some doubt; see the notes after the results.", "structure": {"cell": {"a": 10.257, "c": 12.625}, "sites": [["Ba", "6a", 0, 0, 0.25], ["Ba", "18e", 0.3674, 0, 0.25], ["Ir", "6b", 0, 0, 0], ["O", "36f", 0.0219, 0.1764, 0.4065]], "relaxed_in": "r²SCAN", "starting_structure": "a calculated one from the Materials Project"}, "values": {"has_imaginary_modes": false, "highest_frequency_cm-1": 539, "optical_frequencies_at_gamma_cm-1": [55, 56, 77, 78, 79, 80, 81, 81, 90, 93, 93, 98, 109, 111, 112, 116, 117, 119, 121, 122, 133, 134, 136, 140, 141, 165, 166, 180, 204, 223, 234, 254, 257, 261, 278, 283, 289, 301, 302, 305, 312, 339, 341, 344, 354, 355, 358, 366, 375, 383, 396, 403, 406, 419, 420, 427, 442, 451, 452, 459, 462, 495, 539], "frequencies_at_zone_boundary_cm-1": {"q = (1/2, 0, 1/2)": [42, 42, 53, 54, 75, 75, 84, 84, 84, 87, 87, 88, 91, 93, 96, 97, 100, 101, 108, 112, 122, 124, 131, 133, 134, 134, 142, 142, 176, 179, 188, 188, 236, 239, 245, 247, 273, 277, 293, 294, 303, 306, 317, 322, 333, 333, 342, 355, 360, 370, 370, 376, 389, 398, 401, 408, 423, 428, 432, 433, 440, 451, 493, 495, 517, 520], "q = (0, 1/2, 1)": [46, 54, 65, 67, 68, 69, 70, 76, 78, 81, 89, 93, 95, 97, 102, 103, 103, 107, 109, 117, 121, 126, 126, 134, 140, 141, 144, 149, 155, 168, 181, 188, 224, 231, 247, 267, 273, 281, 287, 298, 314, 314, 316, 316, 325, 335, 344, 346, 359, 369, 370, 382, 389, 397, 406, 410, 424, 426, 428, 435, 440, 452, 490, 510, 512, 514], "q = (0, 0, 3/2)": [66, 66, 69, 69, 74, 74, 76, 76, 79, 79, 86, 86, 90, 90, 93, 93, 112, 112, 117, 117, 121, 121, 130, 130, 134, 134, 144, 144, 169, 169, 181, 181, 231, 231, 242, 242, 282, 282, 305, 305, 309, 309, 310, 310, 323, 323, 346, 346, 359, 359, 374, 374, 384, 384, 402, 402, 420, 420, 460, 460, 474, 474, 485, 485, 509, 509]}, "dispersion_cm-1": {"(ζ, 0, 0)": {"ζ = 0": [0, 0, 0, 55, 56, 78, 79, 79, 80, 81, 81, 90, 93, 96, 101, 109, 111, 112, 116, 117, 119, 121, 127, 133, 134, 140, 140, 165, 166, 173, 180, 204, 223, 234, 254, 257, 261, 281, 286, 297, 301, 302, 305, 316, 339, 341, 344, 354, 355, 358, 366, 375, 385, 396, 405, 417, 420, 427, 442, 445, 451, 455, 461, 495, 503, 539], "ζ = 3/4*": [53, 54, 59, 61, 73, 74, 75, 77, 79, 81, 82, 88, 91, 96, 101, 101, 104, 108, 114, 116, 124, 126, 128, 131, 134, 135, 144, 152, 164, 166, 181, 185, 225, 235, 244, 256, 275, 283, 295, 298, 300, 311, 315, 321, 325, 331, 341, 353, 361, 371, 375, 379, 386, 393, 396, 414, 415, 425, 431, 438, 457, 466, 488, 499, 513, 516], "ζ = 3/2": [46, 54, 65, 67, 68, 69, 70, 76, 78, 81, 89, 93, 95, 97, 102, 103, 103, 107, 109, 117, 121, 126, 126, 134, 140, 141, 144, 149, 155, 168, 181, 188, 224, 231, 247, 267, 273, 281, 287, 298, 314, 314, 316, 316, 325, 335, 344, 346, 359, 369, 370, 382, 389, 397, 406, 410, 424, 426, 428, 435, 440, 452, 490, 510, 512, 514]}, "(ζ, ζ, 0)": {"ζ = 0": [0, 0, 0, 55, 56, 78, 79, 79, 80, 81, 81, 90, 93, 98, 98, 109, 111, 112, 116, 117, 119, 121, 128, 133, 134, 140, 141, 165, 166, 172, 180, 204, 223, 234, 254, 257, 261, 283, 284, 297, 301, 302, 305, 317, 339, 342, 344, 354, 355, 358, 366, 375, 383, 396, 406, 416, 420, 427, 442, 444, 451, 455, 462, 495, 504, 539], "ζ = 1/3*": [41, 47, 54, 63, 70, 72, 77, 79, 81, 84, 87, 89, 90, 95, 96, 99, 104, 108, 110, 122, 122, 125, 126, 129, 132, 142, 143, 155, 164, 166, 184, 188, 225, 239, 241, 265, 276, 278, 287, 289, 307, 311, 314, 316, 331, 338, 345, 350, 359, 368, 372, 387, 389, 391, 402, 410, 416, 420, 429, 432, 453, 456, 490, 502, 512, 524], "ζ = 1/2": [48, 54, 65, 66, 70, 72, 72, 76, 78, 78, 88, 93, 93, 93, 101, 102, 105, 106, 109, 120, 121, 125, 126, 133, 138, 140, 142, 146, 164, 167, 181, 183, 221, 238, 243, 272, 272, 280, 286, 292, 303, 313, 315, 321, 333, 334, 340, 352, 369, 370, 370, 375, 391, 393, 399, 408, 419, 421, 430, 432, 444, 461, 500, 500, 517, 521]}, "(0, 0, ζ)": {"ζ = 0": [0, 0, 0, 55, 56, 77, 78, 79, 80, 81, 81, 91, 93, 98, 101, 109, 111, 112, 116, 117, 119, 121, 122, 133, 134, 136, 140, 142, 165, 180, 201, 204, 223, 234, 254, 258, 261, 278, 283, 289, 301, 303, 305, 312, 339, 341, 345, 354, 355, 366, 373, 378, 396, 403, 404, 419, 420, 427, 442, 451, 452, 459, 461, 491, 495, 539], "ζ = 3/4*": [44, 44, 63, 64, 71, 75, 77, 77, 78, 80, 82, 83, 89, 93, 103, 108, 108, 112, 114, 120, 120, 123, 127, 127, 127, 140, 141, 144, 168, 178, 178, 189, 225, 234, 246, 252, 270, 284, 292, 294, 306, 309, 314, 320, 327, 338, 343, 350, 366, 372, 374, 379, 383, 395, 398, 410, 419, 427, 430, 433, 450, 480, 483, 494, 504, 523], "ζ = 3/2": [66, 66, 69, 69, 74, 74, 76, 76, 79, 79, 86, 86, 90, 90, 93, 93, 112, 112, 117, 117, 121, 121, 130, 130, 134, 134, 144, 144, 169, 169, 181, 181, 231, 231, 242, 242, 282, 282, 305, 305, 309, 309, 310, 310, 323, 323, 346, 346, 359, 359, 374, 374, 384, 384, 402, 402, 420, 420, 460, 460, 474, 474, 485, 485, 509, 509]}}, "density_of_states": {"bin_width_cm-1": 40, "percent_of_modes": [1, 11, 18, 12, 6, 3, 5, 9, 7, 9, 8, 4, 5, 1]}, "mean_frequency_cm-1": 240, "mean_frequency_by_element_cm-1": {"Ba": 105, "Ir": 171, "O": 343}, "debye_temperature_of_the_mean_frequency_K": 461, "widest_gap_cm-1": 16, "branch_groups": [{"branches": 32, "range_cm-1": [0, 204], "kinetic_energy_percent": {"Ba": 74, "Ir": 15, "O": 12}}, {"branches": 34, "range_cm-1": [220, 539], "kinetic_energy_percent": {"O": 95}}], "zero_point_energy_meV_per_atom": 44.7, "vibrational_free_energy_meV_per_atom": {"50 K": 44, "100 K": 41, "200 K": 25, "298 K": 0, "600 K": -117, "1000 K": -330}, "vibrational_entropy_J_per_K_mol_atoms": {"50 K": 3.3, "100 K": 9.5, "200 K": 20.3, "298 K": 28.5, "600 K": 44.6, "1000 K": 57.1}, "isochoric_heat_capacity_J_per_K_mol_atoms": {"50 K": 6.1, "100 K": 12.1, "200 K": 18.9, "298 K": 21.7, "600 K": 24.0, "1000 K": 24.6}, "isochoric_specific_heat_at_298_K_J_per_g_K": 0.285, "mean_on_site_force_constant_N_per_m": {"Ba": 106, "Ir": 490, "O": 120}, "rms_displacement_along_one_axis_at_298_K_Å": {"Ba": 0.09, "Ir": 0.065, "O": 0.094}, "rms_displacement_along_one_axis_at_0_K_Å": {"Ba": 0.037, "Ir": 0.028, "O": 0.06}, "rms_displacement_by_axis_at_298_K_Å": {"Ba": {"c": 0.087, "perpendicular to c": 0.091}, "Ir": {"c": 0.062, "perpendicular to c": 0.067}, "O": {"c": 0.09, "perpendicular to c": 0.096}}}, "ground_state": {"method": "r²SCAN", "program": "dft", "energy_above_hull_meV_per_atom": 0, "magnetic_order": "antiferromagnetic"}, "notes_on_the_results": {"notes": ["The optical frequencies at Γ are without the shift of the longitudinal modes, which takes none above the highest.", "The zone's boundary is listed only where a wave doubles the cell. The softest mode there has 81% of its kinetic energy on Ba and 12% on Ir, and moves the atoms mostly perpendicular to c. Ba moves furthest.", "The forces are those of its calculated antiferromagnetic order at 0 K.", "The remaining notes are on the crystal's structure and ground state.", "A distortion to a lower symmetry strains the crystal by up to 0.7% and shifts atoms by up to 0.04 Å, which is averaged out in the structure that is given.", "The ground state's band edges weren't searched for again with spin–orbit coupling, so its gap with that may be too wide.", "Without a U, the gap in r²SCAN of a compound with moments on an open d shell can be several times too narrow."]}, "run_times": {"this_property": ["r²SCAN single point, 161 runs (spin-polarised): from 60 s (44 atoms, 64 k-points) to 4.5 min (88 atoms, 32 k-points) on 16 vCPUs, summing to 7.2 h.", "PBEsol+U single point, 7 runs (44 atoms, spin-polarised): from 16 s (16 k-points) to 40 s (64 k-points) on 16 vCPUs (AMD EPYC), summing to 2.8 min.", "PBEsol+U search for the lowest filling of the orbitals (44 atoms, 4 k-points, spin-polarised, light settings): 5.9 min on 4 vCPUs (Intel Xeon).", "PBEsol+U relaxation (44 atoms, 24 k-points, spin-polarised, 7 steps): 33 s on 16 vCPUs (AMD EPYC).", "PBEsol+U single point with band energies, 2 runs (44 atoms, 54 k-points, spin-polarised): 46 s (bands at 10 k-points) and 94 s (bands at 74 k-points) on 16 vCPUs (AMD EPYC).", "PBEsol+U DFPT permittivity and Born charges with their ground state (44 atoms, 54 k-points, 96-point k-mesh for the field's response in a reduced basis, spin-polarised): 28 min on 32 vCPUs (Intel Xeon).", "phonopy, phonon spectrum and thermal properties from given force constants (22 atoms): 5 s on 4 vCPUs (AMD EPYC).", "phonopy, phonon density of states from given force constants (22 atoms): 3 s on 4 vCPUs (AMD EPYC).", "phonopy, phonon dispersion from given force constants (22 atoms): 2 s on 4 vCPUs (AMD EPYC).", "Together these used 132 vCPU-hours."]}}